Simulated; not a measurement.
{"formula": "V2Co2Au", "space_group": "P4/mbm", "property": "orbital make-up of the electronic states", "method": {"name": "r²SCAN, with Löwdin's projections of the states", "program": "our DFT code", "known_error": "In our tests on 61 crystals, our DFT code and VASP agreed within 0.05 eV on a centre and 1 point on a share nine times in ten, but another choice of orbitals often changes a share by 10 to 60% of itself, and typically moves a centre by 0.1 eV, or by 0.3 for an early metal's d and 0.7 for a metal's p."}, "notes": ["Our DFT code projects the states on free atoms' orbitals, made orthogonal by Löwdin's method, and our own script averages over energy, so counts and shares are approximate.", "A shell's centre is the mean energy of the middle 80% of its filled states, over all its element's atoms, and its marks are the means around their 10% and 90% points. Its count includes its share of the bonds, so a formally empty shell has one too.", "Energies are from the Fermi level, and states are counted down to −12 eV, or −17 for V 3d. A shell may have gaps between its marks, so its centre is a mean and needn't be a level. Weight in a distant band can pull a mark far out, and the centre too.", "Densities of states are of both spins, and are converged to about 5%, except beside narrow peaks and in dips. Those at the Fermi level are averaged over about 0.1 eV, so beside a steep edge they take in its tail.", "The rest of the states lies in shells that aren't named, such as most elements' outer s, or in no orbital, as between the atoms. Most metals' empty p shells aren't projected on, so their neighbours' counts and shares take in part of that weight.", "These states are calculated without spin–orbit coupling, which would split Au 5d.", "The remaining notes are on the crystal's structure and ground state.", "r²SCAN puts the magnetic metals Cr, Fe and Co too low in energy beside many of their compounds, so one that has been made can seem unstable, most of all where that element is among its competing phases.", "r²SCAN can give a metal moments that are too large, or that the real one lacks, and can choose the wrong order."], "values": {"filled_shells": {"V 3d": {"electrons_per_atom": 4.0, "centre_eV": -2.19, "lower_mark_eV": -4.9, "upper_mark_eV": -0.4}, "Co 3d": {"electrons_per_atom": 7.8, "centre_eV": -2.37, "lower_mark_eV": -4.2, "upper_mark_eV": -1.0}, "Au 5d": {"electrons_per_atom": 9.6, "centre_eV": -5.4, "lower_mark_eV": -6.5, "upper_mark_eV": -2.8}}, "states_at_the_fermi_level_per_eV_per_atom": 0.8, "mean_states_per_eV_per_atom_in_ranges_from_the_fermi_level": {"−1.5 to 0 eV": 0.99, "−0.3 to 0 eV": 0.86, "0 to 0.3 eV": 0.82, "0 to 1.5 eV": 1.26}, "shares_at_the_fermi_level_percent": {"V 3d": 56, "Co 3d": 28, "Au 5d": 5, "the rest": 11}, "states_at_the_fermi_level_per_eV_per_atom_of_its_element": {"V 3d": 1.12, "Co 3d": 0.56, "Au 5d": 0.21}}, "structure": {"cell": {"a": 6.809, "c": 2.755}, "sites": [["V", "4g", 0.1635, 0.6635, 0], ["Co", "4h", 0.3697, 0.8697, 0.5], ["Au", "2b", 0, 0, 0.5]], "relaxed_in": "r²SCAN", "starting_structure": "a calculated one from the Alexandria database"}, "ground_state": {"method": "r²SCAN", "program": "our DFT code", "energy_above_hull_meV_per_atom": 119, "magnetic_order": "antiferromagnetic"}, "notes_on_the_results": {"notes": ["Within 1.5 eV of the Fermi level the density of states, per eV and atom and averaged over about 0.1 eV, is highest (2.27) at +1.25 eV. Within 1.5 eV of the Fermi level it is lowest (0.39) at −0.40 eV."]}, "run_times": {"this_property": ["Our DFT code, r²SCAN single point with density of states (10 atoms, 325 k-points, 2,400-point k-mesh for the density of states, spin-polarised): 84 s on 16 vCPUs (AMD EPYC)."]}}